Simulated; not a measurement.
{"formula": "Ba2ThIrO6", "space_group": "Fm-3m", "property": "magnetocrystalline anisotropy and orbital moments", "method": {"name": "r²SCAN with spin–orbit coupling, by second variation with a local stand-in for r²SCAN's exchange–correlation kernel in the spins' response", "program": "dft", "known_error": "On 20 ferromagnetic metals in our tests, given their measured structures and orders, it had the measured easy direction for 15 and the anisotropy constant within a factor of two for 10, but another order can reverse its sign."}, "notes": ["These values belong to the calculated collinear order, which may well not be the real one, and another order would have others.", "The finest k-mesh has 216 points, with 94 empty bands and a smearing of 0.1 eV.", "By its cubic symmetry the crystal has no anisotropy of second order.", "The remaining notes are on the crystal's structure and ground state.", "Without a U, r²SCAN can turn an insulating oxide or halide with moments into a metal.", "The magnetic orders were compared without spin–orbit coupling, which is strong on Ir, and can change which is lowest.", "r²SCAN can give a metal moments that are too large, or that the real one lacks, and can choose the wrong order."], "caution": "The crystal's structure or ground state is in some doubt; see the notes after the results.", "values": {"anisotropy_constant_MJ_per_m3": null}, "structure": {"cell": {"a": 8.541}, "sites": [["Ba", "8c", 0.25, 0.25, 0.25], ["Th", "4a", 0, 0, 0], ["Ir", "4b", 0.5, 0.5, 0.5], ["O", "24e", 0.2654, 0, 0]], "relaxed_in": "r²SCAN", "starting_structure": "a calculated one from the Alexandria database"}, "ground_state": {"method": "r²SCAN", "program": "dft", "energy_above_hull_meV_per_atom": 23, "magnetic_order": "ferromagnetic"}, "notes_on_the_results": {"notes": ["None of the figures below is given as a value, since it is an oxide or a halide that comes out as a metal, which is often false and then spoils the anisotropy.", "Spin–orbit coupling is added to the collinear state by second variation. In r²SCAN the spin moments within atomic spheres are Ir 0.48, O 0.05 μB. The net spin moment gives μ₀M = 0.07 T.", "Orbital moments within atomic spheres, in second variation, with the spins along a, and positive where parallel to the atom's spin: Ir 0.278; O 0.011 μB.", "The remaining notes are on the crystal's structure and ground state.", "The Ir ions lie on a symmetry axis and, by a rough count from the net moment, may have their d level partly filled. Uniform strains that split it led to no clearly lower state, but no run started from a Jahn–Teller distortion that alternates from ion to ion. So r²SCAN could have missed a gap that needs such a distortion, or an order of the orbitals or charges.", "Spin–orbit coupling takes the ground state's density of states at the Fermi level from 0.41 to 0.27 per eV per atom.", "Spin–orbit coupling takes the ground state's largest spin moment from 0.48 to 0.30 μB."]}, "run_times": {"this_property": ["r²SCAN single point with force-theorem magnetic anisotropy (10 atoms, 6×6×6 k-mesh, spin-polarised): 43 s on 4 vCPUs (Intel Xeon)."]}}